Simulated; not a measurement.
{"formula": "Ba3Mn2TiO9", "space_group": "P6_3/mmc", "property": "infrared spectrum", "method": {"name": "r²SCAN+U (U = 1.7 eV on Mn and 1.4 eV on Ti), from the harmonic vibrations at Γ and the Born charges, with those charges from Berry phases, and with the electronic permittivity in HSE06", "program": "dft", "known_error": "In our tests of r²SCAN on 200 measured infrared and Raman lines of 41 crystals, half of the frequencies were within 1.6% and nine in ten within 7%, soft ones worst, but no intensity was compared with a measurement; none of those tests was on a magnet."}, "notes": ["In our tests HSE06's electronic permittivity was 5% below the measured one in MnO, and 7 to 25% below PBEsol+U's in four oxides.", "By symmetry, the optical modes are 5A1g + 6E1g + 8E2g, seen in Raman spectra alone; 6A2u + 8E1u, seen in infrared spectra alone; and A1u + 2A2g + 6B1g + 2B1u + B2g + 6B2u + 7E2u, seen in neither.", "Only a few kinds of bond are examined in naming a mode's motion, so it may also stretch others.", "The lines are at their harmonic, transverse frequencies. Stability away from Γ wasn't calculated. Intensities are areas, averaged over directions and for a mole of the formula as it's written. A relative one has the largest as 100, and is null where symmetry forbids the line. Brackets give the direction of the field that is absorbed. Only the main shares of the kinetic energy are given.", "The remaining notes are on the crystal's structure and ground state.", "In our tests on oxides, the gap in r²SCAN with a U missed measured ones by 0.5 eV on average, and was about as often too wide as too narrow.", "r²SCAN+U can choose the wrong magnetic order, or give one to a crystal that really has none."], "caution": "Some of these results are doubtful; see the notes after them.", "structure": {"cell": {"a": 5.649, "c": 13.778}, "sites": [["Ba", "2b", 0, 0, 0.25], ["Ba", "4f", "1/3", "2/3", 0.0914], ["Mn", "4f", "1/3", "2/3", 0.657], ["Ti", "2a", 0, 0, 0], ["O", "6h", 0.5214, 0.0428, 0.25], ["O", "12k", 0.1676, 0.3352, 0.5815]], "relaxed_in": "r²SCAN+U (U = 1.7 eV on Mn and 1.4 eV on Ti)", "starting_structure": "a guess, made by putting other elements into another crystal's structure, and relaxing or resizing it with learned potentials"}, "values": {"infrared_active_lines": 14, "strongest_line_cm-1": 262, "its_intensity_km_per_mol": 6390, "total_intensity_km_per_mol": 22523, "highest_polar_longitudinal_frequency_cm-1": 706, "lines": [{"frequency_cm-1": 72, "symmetry": "E2u", "relative_intensity": null, "raman_active": false, "kinetic_energy": "Ba 68%"}, {"frequency_cm-1": 81, "symmetry": "E2g", "relative_intensity": null, "raman_active": true, "kinetic_energy": "Ba 81%"}, {"frequency_cm-1": 99, "symmetry": "B2u", "relative_intensity": null, "raman_active": false, "kinetic_energy": "Ba 99%"}, {"frequency_cm-1": 102, "symmetry": "B1g", "relative_intensity": null, "raman_active": false, "kinetic_energy": "Ba 98%"}, {"frequency_cm-1": 105, "symmetry": "A2u (∥ c)", "relative_intensity": 0, "raman_active": false, "kinetic_energy": "Ba 91%"}, {"frequency_cm-1": 111, "symmetry": "A1g", "relative_intensity": null, "raman_active": true, "kinetic_energy": "Ba 99%"}, {"frequency_cm-1": 115, "symmetry": "E1g", "relative_intensity": null, "raman_active": true, "kinetic_energy": "Ba 87%"}, {"frequency_cm-1": 117, "symmetry": "E1u (⊥ c)", "relative_intensity": 4, "raman_active": false, "kinetic_energy": "Ba 95%"}, {"frequency_cm-1": 130, "symmetry": "B1g", "relative_intensity": null, "raman_active": false, "kinetic_energy": "Ba 99%"}, {"frequency_cm-1": 131, "symmetry": "E2g", "relative_intensity": null, "raman_active": true, "kinetic_energy": "Ba 99%"}, {"frequency_cm-1": 147, "symmetry": "A2u (∥ c)", "relative_intensity": 11, "raman_active": false, "kinetic_energy": "Ba 45%, O 31%, Mn 22%"}, {"frequency_cm-1": 167, "symmetry": "E1u (⊥ c)", "relative_intensity": 23, "raman_active": false, "kinetic_energy": "Ba 42%, O 33%, Mn 20%"}, {"frequency_cm-1": 175, "symmetry": "E2u", "relative_intensity": null, "raman_active": false, "kinetic_energy": "O 37%, Ba 31%, Mn 18%"}, {"frequency_cm-1": 176, "symmetry": "E1g", "relative_intensity": null, "raman_active": true, "kinetic_energy": "O 75%"}, {"frequency_cm-1": 182, "symmetry": "A2g", "relative_intensity": null, "raman_active": false, "kinetic_energy": "O 100%"}, {"frequency_cm-1": 193, "symmetry": "E2g", "relative_intensity": null, "raman_active": true, "kinetic_energy": "O 60%, Mn 23%, Ba 17%"}, {"frequency_cm-1": 206, "symmetry": "B1g", "relative_intensity": null, "raman_active": false, "kinetic_energy": "Mn 68%, O 30%"}, {"frequency_cm-1": 219, "symmetry": "B2g", "relative_intensity": null, "raman_active": false, "kinetic_energy": "O 100%"}, {"frequency_cm-1": 223, "symmetry": "E2u", "relative_intensity": null, "raman_active": false, "kinetic_energy": "O 52%, Ti 36%", "motion": "stretches Ti–O and Mn–O"}, {"frequency_cm-1": 229, "symmetry": "E2g", "relative_intensity": null, "raman_active": true, "kinetic_energy": "O 81%, Mn 16%"}, {"frequency_cm-1": 233, "symmetry": "B1u", "relative_intensity": null, "raman_active": false, "kinetic_energy": "O 100%"}, {"frequency_cm-1": 235, "symmetry": "B2u", "relative_intensity": null, "raman_active": false, "kinetic_energy": "Ti 52%, O 35%"}, {"frequency_cm-1": 258, "symmetry": "E1u (⊥ c)", "relative_intensity": 84, "raman_active": false, "kinetic_energy": "Ti 69%, O 25%", "motion": "stretches Ti–O"}, {"frequency_cm-1": 262, "symmetry": "A2u (∥ c)", "relative_intensity": 100, "raman_active": false, "kinetic_energy": "Ti 47%, O 38%", "motion": "stretches Ti–O and Mn–O"}, {"frequency_cm-1": 263, "symmetry": "E1u (⊥ c)", "relative_intensity": 42, "raman_active": false, "kinetic_energy": "O 88%"}, {"frequency_cm-1": 284, "symmetry": "A2g", "relative_intensity": null, "raman_active": false, "kinetic_energy": "O 100%"}, {"frequency_cm-1": 288, "symmetry": "A1u", "relative_intensity": null, "raman_active": false, "kinetic_energy": "O 100%"}, {"frequency_cm-1": 310, "symmetry": "B1u", "relative_intensity": null, "raman_active": false, "kinetic_energy": "O 100%"}, {"frequency_cm-1": 321, "symmetry": "E1g", "relative_intensity": null, "raman_active": true, "kinetic_energy": "Mn 79%, O 21%"}, {"frequency_cm-1": 325, "symmetry": "E2u", "relative_intensity": null, "raman_active": false, "kinetic_energy": "O 100%"}, {"frequency_cm-1": 331, "symmetry": "E1u (⊥ c)", "relative_intensity": 11, "raman_active": false, "kinetic_energy": "O 92%"}, {"frequency_cm-1": 345, "symmetry": "A2u (∥ c)", "relative_intensity": 10, "raman_active": false, "kinetic_energy": "O 39%, Mn 39%, Ti 21%"}, {"frequency_cm-1": 361, "symmetry": "E2u", "relative_intensity": null, "raman_active": false, "kinetic_energy": "Mn 61%, Ti 32%"}, {"frequency_cm-1": 374, "symmetry": "A1g", "relative_intensity": null, "raman_active": true, "kinetic_energy": "Mn 52%, O 48%"}, {"frequency_cm-1": 397, "symmetry": "E1g", "relative_intensity": null, "raman_active": true, "kinetic_energy": "O 96%"}, {"frequency_cm-1": 399, "symmetry": "E2g", "relative_intensity": null, "raman_active": true, "kinetic_energy": "O 99%"}, {"frequency_cm-1": 421, "symmetry": "B1g", "relative_intensity": null, "raman_active": false, "kinetic_energy": "O 96%"}, {"frequency_cm-1": 425, "symmetry": "B2u", "relative_intensity": null, "raman_active": false, "kinetic_energy": "Mn 71%, Ti 20%"}, {"frequency_cm-1": 437, "symmetry": "E1g", "relative_intensity": null, "raman_active": true, "kinetic_energy": "O 100%", "motion": "stretches Mn–O"}, {"frequency_cm-1": 441, "symmetry": "E2u", "relative_intensity": null, "raman_active": false, "kinetic_energy": "O 98%", "motion": "stretches Mn–O"}, {"frequency_cm-1": 443, "symmetry": "E2g", "relative_intensity": null, "raman_active": true, "kinetic_energy": "O 67%, Mn 33%"}, {"frequency_cm-1": 452, "symmetry": "E1u (⊥ c)", "relative_intensity": 8, "raman_active": false, "kinetic_energy": "O 71%, Mn 25%"}, {"frequency_cm-1": 453, "symmetry": "B2u", "relative_intensity": null, "raman_active": false, "kinetic_energy": "O 79%, Ti 20%"}, {"frequency_cm-1": 457, "symmetry": "A1g", "relative_intensity": null, "raman_active": true, "kinetic_energy": "O 64%, Mn 36%"}, {"frequency_cm-1": 459, "symmetry": "E1g", "relative_intensity": null, "raman_active": true, "kinetic_energy": "O 100%", "motion": "stretches Mn–O and Ti–O"}, {"frequency_cm-1": 463, "symmetry": "E2g", "relative_intensity": null, "raman_active": true, "kinetic_energy": "O 100%", "motion": "stretches Mn–O and Ti–O"}, {"frequency_cm-1": 469, "symmetry": "A2u (∥ c)", "relative_intensity": 13, "raman_active": false, "kinetic_energy": "O 82%", "motion": "stretches Mn–O"}, {"frequency_cm-1": 484, "symmetry": "E2u", "relative_intensity": null, "raman_active": false, "kinetic_energy": "O 96%", "motion": "stretches Mn–O and Ti–O"}, {"frequency_cm-1": 487, "symmetry": "E1u (⊥ c)", "relative_intensity": 36, "raman_active": false, "kinetic_energy": "O 89%", "motion": "stretches Mn–O"}, {"frequency_cm-1": 544, "symmetry": "E2g", "relative_intensity": null, "raman_active": true, "kinetic_energy": "O 83%, Mn 17%", "motion": "stretches Mn–O"}, {"frequency_cm-1": 547, "symmetry": "E1u (⊥ c)", "relative_intensity": 7, "raman_active": false, "kinetic_energy": "O 81%, Mn 18%", "motion": "stretches Mn–O"}, {"frequency_cm-1": 606, "symmetry": "B1g", "relative_intensity": null, "raman_active": false, "kinetic_energy": "O 76%, Mn 23%", "motion": "stretches Mn–O"}, {"frequency_cm-1": 625, "symmetry": "A2u (∥ c)", "relative_intensity": 3, "raman_active": false, "kinetic_energy": "O 90%", "motion": "stretches Mn–O and Ti–O"}, {"frequency_cm-1": 637, "symmetry": "B2u", "relative_intensity": null, "raman_active": false, "kinetic_energy": "O 88%", "motion": "stretches Mn–O"}, {"frequency_cm-1": 638, "symmetry": "A1g", "relative_intensity": null, "raman_active": true, "kinetic_energy": "O 93%", "motion": "stretches Mn–O"}, {"frequency_cm-1": 698, "symmetry": "B2u", "relative_intensity": null, "raman_active": false, "kinetic_energy": "O 88%", "motion": "stretches Ti–O and Mn–O"}, {"frequency_cm-1": 739, "symmetry": "B1g", "relative_intensity": null, "raman_active": false, "kinetic_energy": "O 96%", "motion": "stretches Mn–O and Ti–O"}, {"frequency_cm-1": 745, "symmetry": "A1g", "relative_intensity": null, "raman_active": true, "kinetic_energy": "O 96%", "motion": "stretches Mn–O and Ti–O"}]}, "ground_state": {"method": "r²SCAN+U", "program": "dft", "energy_above_hull_meV_per_atom": 4, "magnetic_order": "antiferromagnetic"}, "notes_on_the_results": {"notes": ["The second strongest line, at 258 cm⁻¹, is 84% as strong as the strongest, so a small error could make them change places.", "The Born charges, as means over directions and each element's atoms, are 2.87 for Ba, 4.36 for Mn, 7.50 for Ti and −2.76 for O. A line's dipole needn't follow from the mean Born charges, since their principal values run from 3.70 to 5.68 for Mn and from −5.54 to −1.36 for O."]}, "run_times": {"this_property": ["r²SCAN+U finite-difference Γ-point phonons with their ground state (30 atoms, 50 k-points, spin-polarised): 4.6 min on 16 vCPUs (AMD EPYC).", "r²SCAN+U single point with Berry-phase polarisation, 15 runs (30 atoms, 75 k-points, spin-polarised): 18 to 98 s each on 16 vCPUs, summing to 13 min.", "HSE06 single point (30 atoms, 32 k-points, spin-polarised): 1.9 min on 16 vCPUs (AMD EPYC).", "HSE06 DFPT permittivity and Born charges with their ground state (30 atoms, 32 k-points, further k-points of its own for the field's response, spin-polarised): 18 min on 32 vCPUs (Intel Xeon).", "Together these used 15 vCPU-hours."]}}